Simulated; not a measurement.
{"formula": "FeRhF", "space_group": "P2/m", "property": "plasma frequency and Fermi velocity", "method": {"name": "r²SCAN", "program": "The DFT code and BoltzTraP2 26.3.1", "known_error": "In our tests on 28 metals, its plasma frequencies missed the measured ones by 13% in the median and were mostly too high, most of all in the magnets Fe and FeSn, at 1.7 and 2.6 times the measured."}, "notes": ["BoltzTraP2 interpolated the bands from 2821 irreducible k-points. The sums over the Fermi surface are at 300 K, without spin–orbit coupling. The plasma frequency is Drude's, unscreened. All electrons are taken to have one mean free path λ, which isn't calculated. Correlations that make electrons heavier are left out.", "These are the figures of the magnetic order that is given, and can change much with that order.", "The remaining notes are on the crystal's structure and ground state.", "Without a U, r²SCAN can turn an insulating oxide or halide with moments into a metal.", "r²SCAN can give a metal moments that are too large, or that the real one lacks, and can choose the wrong order."], "caution": "The crystal's structure or ground state is in some doubt; see the notes after the results.", "values": {"plasma_frequency_eV": 3.43, "rms_fermi_velocity_1e5_m_per_s": 3.22, "resistivity_times_mean_free_path_1e-16_ohm_m2": 17.3, "lowest_plasma_frequency_eV": 0.62, "highest_plasma_frequency_eV": 4.3, "resistivity_times_mean_free_path_along_best_axis_1e-16_ohm_m2": 10.4, "resistivity_times_mean_free_path_along_worst_axis_1e-16_ohm_m2": 337}, "structure": {"cell": {"a": 4.475, "b": 2.858, "c": 5.813, "beta": 96.24}, "sites": [["Fe", "2m", 0.2605, 0, 0.7337], ["Rh", "2n", 0.2316, 0.5, 0.3771], ["F", "1a", 0, 0, 0], ["F", "1e", 0.5, 0.5, 0]], "relaxed_in": "r²SCAN", "starting_structure": "a calculated one from the Open Quantum Materials Database"}, "ground_state": {"method": "r²SCAN", "program": "dft", "energy_above_hull_meV_per_atom": 408, "magnetic_order": "antiferromagnetic"}, "notes_on_the_results": {"notes": ["The plasma frequency is 4.30 eV along b, 4.04 along a and 0.62 normal to the ab plane, with a root mean square of 3.43. On their own k-mesh, these sums have 0.54 states per eV and atom at the Fermi level.", "The resistivity times λ is 10.4 × 10⁻¹⁶ Ω m² along a, 13.4 along b and 337 normal to the ab plane, with a harmonic mean of 17.3.", "The remaining notes are on the crystal's structure and ground state.", "The ground state leaves out spin–orbit coupling, which is strong on Rh, and can change or remove the moments, and with them the order and any gap."]}, "run_times": {"this_property": ["r²SCAN single point with band energies, 12 runs (12 atoms, 624 k-points, spin-polarised): from 19 s (bands at 138 k-points) to 39 s (bands at 564 k-points) on 16 vCPUs (AMD EPYC), summing to 7.1 min.", "BoltzTraP2, band interpolation and Boltzmann transport, 4 runs (12 atoms, 16 bands): from 7 s (138 irreducible k-points) to 55 s (2,821 irreducible k-points) on 4 vCPUs (AMD EPYC), summing to 90 s.", "Together these used 2.0 vCPU-hours."]}}